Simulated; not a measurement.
{"reaction": "AsH2(NH2) → AsH + NH3", "what": "Reductive elimination of H–NH2 from aminoarsine, in the gas", "ligands": {"NH2": "amido"}, "about": "Each species is calculated as one uncharged molecule in vacuum, in its lowest form found, whatever its form in a real solid, liquid or vapour. Molecules are chosen to fill series, and some have never been made.", "series": ["Reductive elimination of H–NH2 from MH2(NH2), in the gas", "Reductive elimination of H–X from AsH2X, in the gas"], "method": {"program": "The DFT code, in Gaussian basis sets, with all electrons and scalar relativity (X2C).", "structures": "Shapes, conformers and spins were searched with the learned potential OrbMol-v2. The lowest few of each spin were then relaxed in PBE0-D3(BJ), which also gave the harmonic vibrations. That used x2c-TZVPPall on C and H, and the energies' basis on other atoms.", "energies": "Single points on those structures, each with a search for lower electronic states, in x2c-TZVPPall (quadruple zeta from K on) with added diffuse functions, and with no counterpoise correction. Open shells are unrestricted, and so is a singlet where that lowers it. Each species has the spin that is lowest in ωB97M-V, which is the main method. ωB97M(2) is a double hybrid.", "CCSD(T)": "On restricted Hartree–Fock orbitals, in x2c-TZVPPall, plus MP2's change on going to x2c-QZVPPall with added diffuse functions. Hf to Hg instead have cc-pwCVTZ-PP and cc-pwCVQZ-PP, with core potentials. The valence is correlated, with any shells just under it, and the rest is frozen. It isn't extrapolated to a complete basis.", "thermal_terms": "An ideal gas at 1 bar, of rigid rotors with PBE0-D3(BJ)'s unscaled harmonic vibrations. The entropy of modes under about 100 cm⁻¹ is damped by Grimme's formula. Only one conformer counts, so entropies and free energies of floppy molecules are rough. All the methods share these terms, and the spin–orbit shift.", "charges_and_bond_orders": "Intrinsic charges and spin populations come from the DFT code's own form of intrinsic atomic orbitals, and bond orders are Wiberg–Mayer indices in similar orbitals.", "spin_orbit_coupling": "Only degenerate radicals' first-order lowering is counted, from their PBE0 orbitals, or for a free atom from the DFT code's built-in PBE atom."}, "check_against_measurements": "This reaction counts as unchecked, as the check had too few cases like it. On 16 measured enthalpies of reductive elimination (of H2, CH4, SiH4 or a halogen, mostly from groups 13 and 14), ωB97M-V is off by a mean of 11 kJ/mol (3.7%), and passes the marks that were set beforehand.", "check_of_the_search": "Of 139 random reactions that were searched again, with 2.5 times the effort and other random starts, 0 of 263 species and 2 of 32 saddles came out over 4 kJ/mol lower. The largest fall in a barrier was 41 kJ/mol (13%). The reaction enthalpies moved by a mean of 0.1 kJ/mol (0.04%). That leaves out 1 whose repeat hadn't ended.", "products_less_reactants": {"enthalpy_at_298_K_kJ_per_mol": {"ωB97M-V": 108.9, "PBE0-D3(BJ)": 112.7, "r²SCAN-D4": 110.6, "ωB97M(2)": 116.1, "CCSD(T)": 105.9}, "agreement": "The 5 values agree on its sign. They span 10 kJ/mol, or 9% of ωB97M-V's.", "its_parts_kJ_per_mol": {"ωB97M-V electronic energy": 108.6, "spin–orbit shift": -0.7, "PBE0-D3(BJ) zero-point energy": -5.8, "heating to 298 K": 6.8}, "PBE0-D3(BJ)_entropy_at_298_K_J_per_mol_K": 128, "ωB97M-V_Gibbs_energy_at_1_bar_kJ_per_mol": {"298 K": 71, "500 K": 45, "700 K": 20}, "D3(BJ)_dispersion's_part_of_PBE0's_value_kJ_per_mol": 4.6}, "barrier": {"path": "One step, in the reactant's spin, in which a hydrogen moves from the centre to the ligand, which leaves. No other mechanism was searched, and one may be faster. No saddle in the product's spin was searched, nor the crossing to it, so the real rate may be higher or lower by powers of ten.", "search": "It's the lowest found in 16 tries with the learned potential OrbMol-v2, refined in PBE0-D3(BJ). It was followed downhill to both sides in PBE0-D3(BJ) too.", "check_against_measurements": "This reaction counts as unchecked, as the check had too few cases like it. A check on 9 measured activation energies (of β-hydride elimination from alkyls of B, Al and Ga, and of the decay of SiH4, Si2H6 and GeH4) missed its marks, as only 5 gave a saddle in PBE0. With ωB97M-V added for such saddles, 9 of the same cases give one, and ωB97M-V is off by a mean of 10 kJ/mol (6.3%), and most on Si2H6, whose saddle lies under its products. Its changes between like molecules are 83% off, and too few are clear for a verdict.", "notes": ["The saddle is a singlet, and leads to products of that spin or to their complex. Reaching the triplet product needs a change of spin, and a saddle in that spin may lie lower."], "from_the_separate_reactants_to_the_saddle_without_tunnelling": {"enthalpy_at_298_K_kJ_per_mol": {"ωB97M-V": 198.8, "PBE0-D3(BJ)": 190.2, "r²SCAN-D4": 185.6, "ωB97M(2)": 201.2, "CCSD(T)": 196.7}, "agreement": "The 5 values agree on its sign. They span 16 kJ/mol, or 8% of ωB97M-V's.", "its_parts_kJ_per_mol": {"ωB97M-V electronic energy": 207.0, "spin–orbit shift": 0.0, "PBE0-D3(BJ) zero-point energy": -8.4, "heating to 298 K": 0.2}, "PBE0-D3(BJ)_entropy_at_298_K_J_per_mol_K": 2, "ωB97M-V_Gibbs_energy_at_1_bar_kJ_per_mol": {"298 K": 198, "500 K": 198, "700 K": 198}, "D3(BJ)_dispersion's_part_of_PBE0's_value_kJ_per_mol": -0.1}, "saddle_in_PBE0-D3(BJ)": {"imaginary_wavenumber_cm⁻¹": 1594, "breaking": [{"bond": "As–H", "length_Å": 1.646, "order": 0.62}, {"bond": "As–N", "length_Å": 2.056, "order": 0.91}], "forming": [{"bond": "N–H", "length_Å": 1.357, "order": 0.33}], "moving_hydrogen's_intrinsic_charge_e": 0.22, "centre's_intrinsic_charge_e": -0.03, "atoms_Å": "As 0.000 0.000 0.000; H -0.064 -1.234 1.087; H 1.217 0.504 0.762; N -0.910 -0.440 1.790; H -0.725 0.253 2.502; H -1.901 -0.554 1.630"}}, "rates": {"method": "Transition-state theory for this one path, with no tunnelling or recrossing. It's capped where the step or its reverse would outrun the collisions of hard spheres 5 Å across. No saddle in the product's spin was searched, nor the crossing to it, so the real rate may be higher or lower by powers of ten. It's the forward rate alone, in the high-pressure limit, so a small molecule at a reactor's pressure can be far slower, and a surface far faster. The rates aren't checked against measurements, and an error of 10 kJ/mol changes one 8-fold at 300 °C. The methods share their entropies, whose error can be tenfold too, and isn't in the spread.", "200 °C": {"log10_of_the_rate_per_s": {"ωB97M-V": -8.9, "PBE0-D3(BJ)": -7.9, "r²SCAN-D4": -7.4, "ωB97M(2)": -9.1, "CCSD(T)": -8.6}, "spread_across_methods_in_powers_of_ten": 1.7, "in_ωB97M-V": {"set_by": "the saddle", "ΔH_kJ_per_mol": 198, "log10_of_the_prefactor_of_exp(−ΔH/RT)_per_s": 13.1}}, "300 °C": {"log10_of_the_rate_per_s": {"ωB97M-V": -5.0, "PBE0-D3(BJ)": -4.2, "r²SCAN-D4": -3.7, "ωB97M(2)": -5.2, "CCSD(T)": -4.8}, "spread_across_methods_in_powers_of_ten": 1.4, "in_ωB97M-V": {"set_by": "the saddle", "ΔH_kJ_per_mol": 198, "log10_of_the_prefactor_of_exp(−ΔH/RT)_per_s": 13.1}}, "400 °C": {"log10_of_the_rate_per_s": {"ωB97M-V": -2.2, "PBE0-D3(BJ)": -1.5, "r²SCAN-D4": -1.2, "ωB97M(2)": -2.4, "CCSD(T)": -2.0}, "spread_across_methods_in_powers_of_ten": 1.2, "in_ωB97M-V": {"set_by": "the saddle", "ΔH_kJ_per_mol": 198, "log10_of_the_prefactor_of_exp(−ΔH/RT)_per_s": 13.1}}}, "species": [{"species": "AsH2(NH2)", "name": "aminoarsine", "formula": "H4AsN", "spin": "singlet", "starts_relaxed": {"by the learned potential": 24, "by DFT, until clearly higher": 3}, "in_PBE0-D3(BJ)": {"bonds_to_the_centre": [{"ligand": "H", "count": 1, "distances_Å": {"As–H": 1.533}, "bond_order": 0.95, "relaxed_force_constant_N_per_m": 257, "ligand's_intrinsic_charge_e": -0.06}, {"ligand": "H", "count": 1, "distances_Å": {"As–H": 1.52}, "bond_order": 0.97, "relaxed_force_constant_N_per_m": 279, "ligand's_intrinsic_charge_e": -0.03}, {"ligand": "NH2", "count": 1, "distances_Å": {"As–N": 1.856}, "bond_order": 0.96, "relaxed_force_constant_N_per_m": 277, "ligand's_intrinsic_charge_e": -0.28}], "angles_degrees": {"H–As–H": [91], "H–As–N": [95, 101]}, "centre's_charge_e": {"intrinsic": 0.37, "Bader": 1.06}, "dipole_moment_D": 1.23, "highest_filled_level_eV": -7.53, "orbital_gap_eV": 6.96, "zero_point_energy_kJ_per_mol": 109.4, "entropy_at_298_K_J_per_mol_K": 273, "strongest_harmonic_infrared_bands_[cm⁻¹,km/mol]": [[572, 129], [819, 32], [1010, 27], [2118, 171], [2188, 119]], "atoms_Å": "As 0.000 0.000 0.000; H 0.717 -1.212 0.605; H 1.125 0.923 0.440; N -1.149 0.458 1.383; H -0.820 0.201 2.303; H -2.055 0.036 1.237"}}, {"species": "AsH", "name": "arsenic monohydride", "formula": "HAs", "spin": "triplet", "⟨S²⟩_in_ωB97M-V": 2.004, "spins_tried": ["singlet", "triplet"], "starts_relaxed": {"by the learned potential": 18, "by DFT, until clearly higher": 2}, "in_PBE0-D3(BJ)": {"bonds_to_the_centre": [{"ligand": "H", "count": 1, "distances_Å": {"As–H": 1.528}, "bond_order": 1.0, "relaxed_force_constant_N_per_m": 274, "ligand's_intrinsic_charge_e": -0.01}], "centre's_charge_e": {"intrinsic": 0.01, "Bader": 0.28}, "centre's_intrinsic_spin_population": 2.05, "dipole_moment_D": 0.14, "highest_filled_level_eV": -6.99, "orbital_gap_eV": 4.14, "zero_point_energy_kJ_per_mol": 12.9, "entropy_at_298_K_J_per_mol_K": 208, "strongest_harmonic_infrared_bands_[cm⁻¹,km/mol]": [[2162, 119]], "atoms_Å": "As 0.000 0.000 0.000; H -1.428 -0.419 0.349"}}, {"species": "NH3", "name": "ammonia", "formula": "H3N", "smiles": "N", "spin": "singlet"}], "run_times": ["search over shapes, conformers and spins, with the learned potential OrbMol-v2, 3 runs (2 to 6 atoms): 11 to 23 s each on 4 vCPUs (AMD EPYC).", "PBE0-D3(BJ) relaxations and vibrations, in the DFT code, 3 runs (2 to 6 atoms): 7 to 71 s each on 4 vCPUs (AMD EPYC).", "single points in four functionals, with PBE0's charges and bond orders, in the DFT code, 4 runs (2 to 6 atoms): 10 to 54 s each on 4 vCPUs (AMD EPYC).", "CCSD(T) in a triple-zeta basis, and MP2 in a quadruple-zeta one, in the DFT code, 2 runs (6 atoms): 6 to 11 s each on 8 vCPUs (AMD EPYC).", "CCSD(T) in a triple-zeta basis, and MP2 in a quadruple-zeta one, in the DFT code, 2 runs (2 to 4 atoms): 3 to 4 s each on 4 vCPUs (AMD EPYC).", "search for the saddle point, with the learned potential OrbMol-v2 (6 atoms): 52 s on 4 vCPUs (AMD EPYC).", "PBE0-D3(BJ) saddle search and vibrations, in the DFT code (6 atoms): 84 s on 4 vCPUs (AMD EPYC)."]}